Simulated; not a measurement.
{"fragment": "SiHF", "formula": "SiHF", "face": "CoSi₂(111)", "about": "Part of a network of reactions for the thermal atomic layer deposition of CoSi2 on itself. The slab was cut from the crystal at rev-vdW-DF2's lattice (a = 5.349 Å), and is 10.7 Å thick, with its lowest 50% of atoms held and Si outermost. In rev-vdW-DF2 it had the lowest surface energy of 18 endings of 9 low-index faces that aren't polar, each in its smallest cell, at chemical potentials midway between those of the film's equilibria with its two neighbouring solids. In rev-vdW-DF2's tests of this slab with Cl, CO and an adatom, a finer k-mesh than the energies' moved an energy of adsorption by up to 0.02 eV (1.6%), a wider cell (where the site was the same) by 0.01 eV (1.2%), and more held layers by 0.09 eV (7.5%), where the percentages are of those energies' mean size.", "method": "Plane-wave PAW DFT. rev-vdW-DF2 made the structures and vibrations, from starts that learned potentials proposed, and r²SCAN+rVV10, optB88-vdW and RPBE are single points on those structures. optB88-vdW is close kin to rev-vdW-DF2, so their agreement shows little, and RPBE has no dispersion, so it binds large fragments too weakly. A star marks what is adsorbed. Each fragment is alone in its cell on a clean face, where a film that grows is crowded and rough. Energies are electronic, with no zero-point energy unless they say so. The slab is Co36Si72, with its lowest 54 atoms held, in a cell of 1.12 nm² by 27.5 Å, with a dipole correction. Its k-mesh is 2×2 shifted for structures and 3×3 shifted for energies, which are extrapolated from a Gaussian smearing of 0.2 eV. Each energy had a search for lower electronic states. rev-vdW-DF2's also tested for a magnet, and the other methods have spin only where it found one. Free molecules and solids were relaxed in rev-vdW-DF2 too, in cells and meshes of their own, and each method has one cutoff for them and the slab. Atoms count as bonded within 1.22 times the sum of their covalent radii plus 0.1 Å, and hollows of different stacking aren't told apart. Wavenumbers are with the slab held still, so by the reduced mass the stretch of a bond to one of its atoms is too low, by up to about half where that atom is much the lighter.", "search": "The learned potential PET-MAD relaxed 40 starts, which were made by docking it at random sites. It then tried 16 changes to the lowest. Another learned potential relaxed 96 more starts. DFT relaxed 2 of the proposed structures.", "known_errors": ["Against 9 binding energies of H, O and small molecules on Ru, Rh and Ir, derived from measurements, the mean absolute error was 0.33 eV (29% of the mean size) in rev-vdW-DF2, 0.49 (43%) in r²SCAN+rVV10, 0.33 (29%) in optB88-vdW and 0.29 (25%) in RPBE. In rev-vdW-DF2, all of them were too strong. RPBE's error is mostly that of NH₃ and two alkanes, which it binds too weakly or not at all. In rev-vdW-DF2, 7 differences between them of over 0.2 eV (0.61 on average) were 25% off, and 100% had the right sign. So rev-vdW-DF2 missed our pass mark (0.2 eV and 25%, with differences under 50% off and 85% right in sign). Trends between faces are barely tested. No measured case had a halogen, a precursor or a large ligand, or was on Mo or a compound.", "A random 75 early fragments were searched again, about three times as hard and from another seed. In rev-vdW-DF2 that found a state over 0.1 eV lower (3% of a mean formation energy) in 6 of them, by at most 0.8 eV. The larger ones among them had had about 50 to 65 starts on PET-MAD, where later ones have 112."], "first_starts_that_became_something_else_on_PET-MAD": {"SiH* + F*": 2}, "formation_energy_eV": {"reaction": "HF(g) + SiH4(g) → SiHF* + 2 H2(g)", "rev-vdW-DF2": -1.96, "r²SCAN+rVV10": -2.22, "optB88-vdW": -1.92, "RPBE": -1.49, "range": "0.73 eV, 38% of their mean size (0.30 eV without RPBE)", "signs": "agree"}, "in_rev-vdW-DF2": {"bonded": "Si to 1 Co and 2 Si", "bonds_to_the_slab_Å": {"Si2–Co(s)": [2.24], "Si2–Si(s)": [2.5, 2.54]}, "own_bonds_Å": {"F1–Si2": 1.61, "Si2–H3": 1.49}, "bader_charge_e": 0.12, "bader_charges_e": {"F1": -0.86, "Si2": 1.6, "H3": -0.62}, "work_function_eV": {"clean": 5.15, "with_it": 5.2}, "d_band_centre_of_the_bonded_atoms_when_clean_eV": -1.26, "largest_move_of_a_slab_atom_Å": 0.11, "wavenumbers_cm-1": "51 76 182 195 300 474 780 831 2145", "structure_Å": "F1 0.00 0.00 2.77; Si2 -0.93 0.52 1.55; H3 -2.11 1.16 2.21; Co(s) -0.32 0.14 -0.57; Si(s) -2.26 -1.01 0.04; Si(s) -0.29 2.41 0.04"}, "run_times": ["a search for a fragment's poses with the learned potential PET-MAD (111 atoms): 247 s on 16 vCPUs (AMD EPYC).", "relaxations with a learned potential, and not DFT (111 atoms): 13 s on one shared H100.", "rev-vdW-DF2 relaxation of a slab, 3 runs (108 to 111 atoms): 32 to 82 s each on 16 vCPUs (AMD EPYC).", "rev-vdW-DF2 single point on a slab, with a search for lower electronic states, 3 runs (108 to 111 atoms): 19 to 299 s each on 16 vCPUs (AMD EPYC).", "r²SCAN+rVV10 single point on a slab, with a search for lower electronic states, 2 runs (108 to 111 atoms): 115 to 201 s each on 16 vCPUs (AMD EPYC).", "optB88-vdW single point on a slab, with a search for lower electronic states, 2 runs (108 to 111 atoms): 45 to 140 s each on 16 vCPUs (AMD EPYC, Intel Xeon).", "RPBE single point on a slab, with a search for lower electronic states, 2 runs (108 to 111 atoms): 34 to 41 s each on 16 vCPUs (AMD EPYC).", "rev-vdW-DF2 force constants of an adsorbate by finite differences in the DFT code (111 atoms): 996 s on 16 vCPUs (Intel Xeon)."]}